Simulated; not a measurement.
{"material": "amorphous Hf₄₄Si₃₅Al₂₁ oxide", "nominal_atomic_percent": {"Al": 7.25, "Hf": 15.2, "O": 65.46, "Si": 12.09}, "how_its_cells_were_made": "The learned potential PET-MAD-S 1.6 cooled 6 melts of about 99 atoms (starting temperature 4300 to 4500 K) at 95 to 99 K/ps, with its pressure corrected to DFT's, to 45% of their starting temperature, and then to 300 K in a few ps. VASP, in r²SCAN+rVV10 without spin, then relaxed each glass's atoms and volume at 0 K. Springs kept the hot anions from pairing. So fast a quench leaves more disorder than a real glass has, and the composition may really crystallise or unmix.", "cell": "Number 1 of 6. One cell's values scatter about the glass's.", "atoms_in_the_cell": {"Al": 8, "Hf": 15, "O": 66, "Si": 12}, "structure": {"method": "A learned potential's quench, last relaxed in r²SCAN+rVV10 by our DFT code.", "cubic_cell_side_angstrom": 10.861, "positions_angstrom": {"Al": [[6.92, 2.96, 4.21], [0.28, 3.45, 6.59], [4.39, 3.95, 10.85], [5.75, 2.51, 1.76], [6.26, 8.15, 3.89], [8.36, 2.84, 6.71], [6.18, 4.49, 6.4], [10.37, 6.65, 10.19]], "Hf": [[2.62, 5.24, 6.46], [3.99, 9.74, 5.99], [10.08, 1.02, 4.57], [5.49, 8.98, 8.74], [3.47, 7.33, 3.25], [7.5, 3.09, 9.56], [1.85, 8.14, 8.05], [0.68, 7.78, 5.1], [2.38, 1.95, 2.33], [1.36, 5.2, 1.23], [0.5, 9.5, 10.51], [8.02, 9.13, 6.18], [10.12, 0.44, 7.94], [8.75, 5.97, 5.3], [6.54, 5.72, 1.97]], "O": [[1.28, 4.23, 7.89], [10.29, 0.4, 10.18], [4.04, 2.93, 1.48], [9.05, 2.67, 10.81], [9.6, 7.79, 6.01], [2.63, 6.48, 4.79], [5.45, 3.07, 5.27], [6.82, 8.02, 2.12], [7.42, 5.03, 9.48], [6.85, 10.55, 1.62], [5.34, 6.58, 3.42], [10.65, 6.72, 1.19], [0.57, 9.78, 8.35], [10.75, 5.92, 4.36], [4.67, 9.03, 1.09], [9.51, 8.38, 10.39], [8.29, 5.78, 0.85], [1.77, 4.05, 2.85], [7.47, 5.78, 7.01], [2.64, 6.54, 1.67], [8.49, 6.2, 3.25], [0.1, 1.69, 6.54], [3.29, 0.41, 1.35], [1.91, 8.69, 3.39], [4.63, 8.86, 4.29], [0.36, 9.75, 1.56], [2.47, 4.1, 10.56], [4.8, 5.54, 6.86], [8.9, 0.6, 3.02], [5.14, 5.33, 0.78], [1.07, 6.8, 6.82], [1.11, 0.56, 3.47], [0.52, 2.49, 9.47], [9.54, 4.16, 6.49], [6.05, 2.69, 0.01], [5.24, 7.08, 9.17], [6.94, 9.02, 10.46], [0.96, 7.59, 9.79], [2.96, 6.27, 8.3], [6.02, 9.48, 6.87], [4.67, 4.37, 9.17], [7.27, 7.53, 5.16], [8.17, 2.02, 5.17], [7.32, 4.54, 4.99], [6.65, 3.79, 2.6], [3.32, 2.08, 4.04], [2.48, 9.56, 10.4], [3.72, 8.94, 7.87], [4.12, 0.79, 6.1], [10.57, 9.47, 4.21], [2.05, 9.07, 6.05], [6.35, 1.48, 3.18], [7.15, 9.86, 4.23], [0.66, 2.09, 1.14], [10.41, 4.61, 2.31], [3.29, 3.33, 6.48], [6.85, 3.29, 7.53], [8.45, 10.0, 8.41], [9.31, 10.68, 6.14], [9.57, 6.28, 8.69], [0.25, 4.98, 10.3], [10.48, 2.9, 4.1], [4.83, 10.51, 9.91], [7.57, 7.76, 8.49], [8.79, 1.97, 8.22], [1.23, 4.2, 5.34]], "Si": [[10.49, 1.93, 10.78], [0.81, 9.86, 3.08], [1.21, 3.96, 9.47], [8.28, 8.84, 9.51], [9.43, 5.89, 1.96], [0.41, 4.3, 3.85], [4.0, 2.31, 5.48], [7.36, 0.17, 3.1], [8.02, 6.11, 8.47], [3.77, 10.2, 0.25], [4.51, 5.81, 8.51], [6.3, 9.15, 1.11]]}}, "density": {"method": "The volume that VASP's r²SCAN+rVV10 gave after the learned potential's quench.", "known_error": "It was 4% from the measured density (root mean square) in 45 oxide glasses and dense films.", "g_per_cm3": 5.56}, "thermal_conductivity": {"method": "Calculated by the harmonic theory of Allen and Feldman, in r²SCAN+rVV10 without spin, by our plane-wave PAW DFT code. That relaxed the cell's atoms again at its volume, to 0.003 eV/Å, and found its force constants by perturbation theory, at 500 eV and Γ. They were interpolated to 4×4×4 wavevectors, with the long-ranged forces of the Born charges. A mode's diffusivity sums its couplings to the others by the heat flux, and we gave that sum's delta function a Gaussian's standard deviation of 1.3 meV, which is four spacings of the lower half of the modes. The modes have Bose–Einstein statistics, and the structure is frozen at every temperature. Anharmonicity, the long free paths of sound waves, any electrons' heat and a film's interfaces are left out.", "known_error": "It usually reads low, and it failed its check on films. For about 55 bulk oxide glasses at room temperature, it gave a median 0.8 of the measured value, and 0.65 to 1.1 for eight in ten. About a quarter of those were measured as diffusivities, which we multiplied by our own heat capacities. For 19 oxide and nitride films the median was 0.8 too, but that range was 0.5 to 1.6, and it predicted the changes between one laboratory's films no better than assuming none. In–Zn and In–Ga–Zn oxides read 0.45 to 0.75, and no oxide of Hf or Zr could be checked. Other temperatures are nearly unchecked, and the cold values can be much lower still, as Si₃N₄'s was at 100 K.", "at_300_k_w_per_m_k": 0.71, "along_x_y_and_z_at_300_k_w_per_m_k": [0.739, 0.67, 0.721], "by_temperature_w_per_m_k": {"100 K": 0.34, "150 K": 0.475, "200 K": 0.577, "250 K": 0.653, "300 K": 0.71, "400 K": 0.787, "500 K": 0.834, "600 K": 0.863}}, "dielectric_response": {"method": "Perturbation theory in r²SCAN+rVV10 by our DFT code, on a shifted 2×2×2 mesh, with the ions' part from the harmonic modes at Γ. One soft mode can dominate that part in a cell.", "known_error": "These weren't themselves checked against measurements. In 356 oxide cells both constants were a median 2% above those of a method in VASP, whose static constant erred by about 25% against measured oxides. That one was 1.6 to 1.8 times too high for five of nine films with much La or Zr, and only 0.4 to 0.6 of the four highest measured constants, those of Nb₂O₅, SrTa₂O₆, LaLuO₃ and a bismuth borate.", "electronic_dielectric_constant": 3.19, "static_dielectric_constant": 9.44, "mean_born_charges_e": {"Al": 2.91, "Hf": 4.63, "O": -2.03, "Si": 3.44}}, "run_times": ["r²SCAN+rVV10 relaxation, perturbation theory with a field and Allen–Feldman sums in our DFT code (101 atoms): 536 s on 16 vCPUs (AMD EPYC)."]}